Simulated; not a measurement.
{"formula": "La4Pt3Cu", "space_group": "Pmm2", "property": "optical response and colour of a metal", "method": {"name": "r²SCAN", "program": "dft", "known_error": "In our tests on 21 metals, its reflectance near 633 nm missed the measured one by 4 percentage points in the median, but by 19 to 28 in copper, TiN and AuAl₂, and in an earlier test by 38 in VN."}, "notes": ["The spectrum is that of independent particles, without local fields or spin–orbit coupling. The free electrons' damping isn't calculated, but taken as 0.1 eV. The transitions between bands are smeared by 0.1 eV, and their lifetimes, which would smooth peaks and dips, are left out.", "A reflectance is a flat surface's at normal incidence, and the colour is that of its mirror reflection in daylight. They and ε are means over polarisations. The film is free-standing and has that mean ε, and the sunlight is AM1.5G. The sphere is far smaller than the wavelength, and a value for a range is a mean over photon energy. The dip is the lowest clear local minimum from 390 to 750 nm, and its place is only rough.", "r²SCAN misplaces the f levels of La, so the transitions from or to them are unreliable.", "The lowest plasmon is taken as the first energy at which ε₁ rises through zero with an ε₂ under 2, or under 5 if that zero is sharp. The strongest peak of energy loss can lie far higher. Over 8 eV ε₁ often grazes zero, so the plasmon can be many eV wide, and another zero could have counted. Its energy hasn't been tested against measurement."], "caution": "The crystal's structure or ground state is in some doubt; see the notes after the results.", "structure": {"cell": {"a": 3.998, "b": 4.545, "c": 11.156}, "sites": [["La", "1a", 0, 0, 0], ["La", "1b", 0, 0.5, 0.2722], ["La", "1c", 0.5, 0, 0.4981], ["La", "1d", 0.5, 0.5, 0.7655], ["Pt", "1a", 0, 0, 0.7284], ["Pt", "1b", 0, 0.5, 0.5412], ["Pt", "1c", 0.5, 0, 0.2114], ["Cu", "1d", 0.5, 0.5, 0.0596]], "relaxed_in": "r²SCAN", "starting_structure": "a calculated one from the Alexandria database"}, "values": {"unscreened_plasma_energy_of_free_electrons_eV": 4.56, "least_unscreened_plasma_energy_over_polarisations_eV": 3.76, "polarisation_of_plasmon_and_onset": "along b", "lowest_plasmon_eV": 11.23, "interband_onset_eV": null, "reflectance_percent": {"450 nm": 43, "550 nm": 42, "633 nm": 43, "650 nm": 44}, "permittivity_at_633_nm": {"ε1": 0.92, "ε2": 11}, "dip_in_reflectance": {"wavelength_nm": 500, "reflectance_percent": 40}, "interband_ε2": {"0.5 eV": 50, "0.75 eV": 26, "1 eV": 19, "1.25 eV": 15, "1.5 eV": 13, "2 eV": 11, "3 eV": 12, "5 eV": 8.1}, "colour_CIELAB": {"L*": 71, "a*": 2, "b*": -1, "C*": 2}, "sunlight_absorbed_by_an_opaque_piece_percent": 44, "daylight_through_a_10_nm_film_percent": 36, "width_of_hyperbolic_range_eV": 0.0, "absorption_of_a_small_sphere_in_water_um2_per_um3": {"400 to 700 nm": 18, "700 to 1350 nm": 8.8}, "mean_interband_ε2_from_800_to_2500_nm": 22}, "ground_state": {"method": "r²SCAN", "program": "dft", "energy_above_hull_meV_per_atom": 8, "magnetic_order": "none"}, "notes_on_the_results": {"notes": ["The free electrons' plasma energy is 4.56 eV (4.4 along a, 5.4 along b and 3.8 along c). The plasmon is given for light polarised along b, where the crystal conducts best. That polarisation's ε₁ first rises through zero at 1.88 eV, but with an ε₂ of 8.4 that is too damped to count as a plasmon. The lowest zero that is sharp, or has little loss, is the plasmon at 11.23 eV.", "For light polarised along b, the ε₂ of the transitions between bands is already over 1 at 0.3 eV, the lowest energy that is looked at, so no onset is given. A clear window, in which it stays under 1 just above the plasmon, is looked for only where the plasmon lies under 5 eV.", "At 633 nm, by axis, ε is −1.8 + 11i along a, 1.7 + 8.8i along b and 2.8 + 13i along c. Depending on the polarisation, it reflects 48% along a, 37% along b and 44% along c, a contrast of 11 points.", "The absorption of a small sphere of it in water has no strong, clear peak between 0.5 and 5 eV, but rises to 62 μm² per μm³ by 5 eV. The sphere's plasmon needs ε₁ near −3.5 and a small ε₂.", "From 3.25 eV to 4.13 eV, ε₁ is negative for one polarisation and positive for another, and that is the widest of several such stretches. But to count as hyperbolic it has to be larger in size than ε₂ in both, and no such range is 0.05 eV wide. Within that stretch it comes nearest at 3.92 eV, where ε is 0.56 + 10i along a, 0.02 + 9.3i along b and −1.1 + 11i along c.", "The remaining notes are on the crystal's structure and ground state.", "Learned potentials relaxed some other structures of this formula and put them higher, and DFT didn't calculate them, so one may still be lower."]}, "run_times": {"this_property": ["r²SCAN single point with independent-particle optics (8 atoms, 288 k-points, 144-point k-mesh for the optics, 182 bands, k·p interpolation between the k-points): 3.0 min on 4 vCPUs (AMD EPYC)."]}}